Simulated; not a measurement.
{"formula": "PdAl", "space_group": "Pm-3m", "property": "relaxed structure and ground state", "method": {"name": "BLYP", "program": "dft", "in_general": "The crystal is relaxed with density functional theory in a plane-wave PAW code, using BLYP, a GGA functional, with spin. DFT starts from a learned potential's guess (PET-MAD or PET-OMat) where that lies near the starting structure, and from the starting structure too where the guess goes far. A few collinear magnetic orders are tried wherever a moment survives, and the relaxation keeps the starting symmetry unless such an order lowers it. All this is at 0 K, for perfectly ordered crystals, without zero-point energy, spin–orbit coupling, a Hubbard U or long-range dispersion forces."}, "structure": {"cell": {"a": 3.118}, "sites": [["Pd", "1a", 0, 0, 0], ["Al", "1b", 0.5, 0.5, 0.5]], "relaxed_in": "BLYP", "starting_structure": "a calculated one from the Materials Project", "before_relaxation": {"space_group": "Pm-3m", "cell": {"a": 3.051}, "sites": [["Pd", "1a", 0, 0, 0], ["Al", "1b", 0.5, 0.5, 0.5]]}}, "values": {"volume_Å3_per_atom": 15.15, "density_g_per_cm3": 7.31, "formation_energy_eV_per_atom": -0.827, "band_gap_eV": 0.0, "magnetic_order": "none"}, "notes_on_the_results": {"notes": ["Relaxed PdAl: space group Pm-3m, 2 atoms in the primitive cell, 15.15 Å³ per atom, 7.31 g/cm³", "Neighbours: Pd has 8 Al at 2.70 Å and 6 Pd at 3.12 Å. Al has 8 Pd at 2.70 Å and 6 Al at 3.12 Å.", "Formation energy: −0.827 eV per atom, from fcc Pd (space group Fm-3m, ferromagnetic in BLYP, unlike the real metal) and fcc Al (space group Fm-3m).", "Magnetism: no moments. No lower state came from starting with parallel spins.", "Band gap (BLYP): none, so it is a metal. The density of states at the Fermi level, averaged over about 0.1 eV, is 0.32 per eV per atom."]}, "run_times": {"this_calculation": ["BLYP single point, 4 runs (2 atoms): from 5 s (500 k-points, spin-polarised) to 7 s (2,048 k-points, spin-polarised, light settings) on 4 vCPUs (Intel Xeon), summing to 24 s.", "BLYP relaxation, 2 runs (2 atoms): 8 s (3,456 k-points, 5 steps) and 11 s (6,750 k-points, 4 steps) on 4 vCPUs (Intel Xeon).", "BLYP single point with band energies (2 atoms, 1,458 k-points, bands at 231 k-points): 7 s on 4 vCPUs (Intel Xeon).", "Together these used 3.3 vCPU-minutes."]}}